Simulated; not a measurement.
{"formula": "K2SrCu2Cl6", "space_group": "C2/m", "property": "Bader charges", "method": {"name": "r²SCAN+rVV10, with Bader's analysis of the density", "program": "our DFT code", "known_error": "In our tests on over 100 crystals, our DFT code's and VASP's mean charges of an element differed by 0.01 e in the median, and by about 0.3 e at most, in perchlorates, where our DFT code's match a calculation with all the electrons."}, "notes": ["A Bader charge is not an oxidation state: in a salt it's usually smaller, and in an alloy it also counts how the atoms share the space.", "Our own script averages the atoms' charges, and gives any maximum of the density on a bond between two like atoms of a non-metal or metalloid to those atoms.", "The remaining notes are on the crystal's structure and ground state.", "r²SCAN binds monovalent Cu in halides too weakly against divalent Cu and the metal, by 0.3 to 0.5 eV for each Cu atom in our tests against measurement. So it makes the real CuCl, CuBr and CuI unstable, and halides with less Cu too stable.", "r²SCAN+rVV10 puts Cu's and Ag's filled d levels too high, so such a compound's gap is typically 1 to 2 eV too narrow, and can close."], "structure": {"cell": {"a": 12.623, "b": 7.366, "c": 7.482, "beta": 119.84}, "sites": [["K", "4i", 0.2323, 0, 0.6958], ["Sr", "2a", 0, 0, 0], ["Cu", "4i", 0.4553, 0, 0.2998], ["Cl", "4i", 0.2533, 0, 0.1264], ["Cl", "8j", 0.0669, 0.2535, 0.3277]], "relaxed_in": "r²SCAN+rVV10", "starting_structure": "a calculated one from the Alexandria database"}, "values": {"mean_charges_e": {"K": 0.88, "Sr": 1.61, "Cu": 0.6, "Cl": -0.76}, "mean_basin_volumes_Å3": {"K": 22.9, "Sr": 18.6, "Cu": 15.9, "Cl": 34.2}}, "ground_state": {"method": "r²SCAN+rVV10", "program": "our DFT code", "energy_above_hull_meV_per_atom": 74, "magnetic_order": "none"}, "run_times": {"this_property": ["Our DFT code, r²SCAN+rVV10 single point with Bader charges (11 atoms, 5×5×5 k-mesh): 8 s on 16 vCPUs (Intel Xeon)."]}}